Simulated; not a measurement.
{"formula": "Ca2Au6Zn9", "space_group": "P6/mmm", "property": "optical response and colour of a metal", "method": {"name": "r²SCAN", "program": "dft", "known_error": "In our tests on 21 metals, its reflectance near 633 nm missed the measured one by 4 percentage points in the median, but by 19 to 28 in copper, TiN and AuAl₂, and in an earlier test by 38 in VN."}, "notes": ["The spectrum is that of independent particles, without local fields or spin–orbit coupling. The free electrons' damping isn't calculated, but taken as 0.1 eV. The transitions between bands are smeared by 0.1 eV, and their lifetimes, which would smooth peaks and dips, are left out.", "A reflectance is a flat surface's at normal incidence, and the colour is that of its mirror reflection in daylight. They and ε are means over polarisations. The film is free-standing and has that mean ε, and the sunlight is AM1.5G. The sphere is far smaller than the wavelength, and a value for a range is a mean over photon energy.", "r²SCAN puts the filled d bands of Au too high, so any transitions from them begin too low, in a true metal by some tenths of an eV.", "The lowest plasmon is taken as the first energy at which ε₁ rises through zero with an ε₂ under 2, or under 5 if that zero is sharp. The strongest peak of energy loss can lie far higher. Over 8 eV ε₁ often grazes zero, so the plasmon can be many eV wide, and another zero could have counted. Its energy hasn't been tested against measurement."], "values": {"unscreened_plasma_energy_of_free_electrons_eV": 5.72, "least_unscreened_plasma_energy_over_polarisations_eV": 4.81, "polarisation_of_plasmon_and_onset": "along c", "lowest_plasmon_eV": 8.4, "interband_onset_eV": null, "reflectance_percent": {"450 nm": 66, "550 nm": 70, "633 nm": 77, "650 nm": 77}, "permittivity_at_633_nm": {"ε1": -15, "ε2": 11}, "interband_ε2": {"0.5 eV": 97, "0.75 eV": 41, "1 eV": 25, "1.25 eV": 16, "1.5 eV": 16, "2 eV": 9.9, "3 eV": 4.9, "5 eV": 5.4}, "plasmonic_quality_−ε1/ε2_at_633_nm": 1.4, "colour_CIELAB": {"L*": 88, "a*": 3, "b*": 5, "C*": 6}, "sunlight_absorbed_by_an_opaque_piece_percent": 24, "daylight_through_a_10_nm_film_percent": 36, "width_of_hyperbolic_range_eV": 0.0, "absorption_of_a_small_sphere_in_water_um2_per_um3": {"400 to 700 nm": 24, "700 to 1350 nm": 3.4}, "mean_interband_ε2_from_800_to_2500_nm": 33}, "structure": {"cell": {"a": 5.373, "c": 12.981}, "sites": [["Ca", "2e", 0, 0, 0.3386], ["Au", "2c", "1/3", "2/3", 0], ["Au", "4h", "1/3", "2/3", 0.3298], ["Zn", "3g", 0.5, 0, 0.5], ["Zn", "6i", 0.5, 0, 0.162]], "relaxed_in": "r²SCAN", "starting_structure": "a calculated one from the Alexandria database"}, "ground_state": {"method": "r²SCAN", "program": "dft", "energy_above_hull_meV_per_atom": 81, "magnetic_order": "none"}, "notes_on_the_results": {"notes": ["The free electrons' plasma energy is 5.72 eV (4.8 across c and 7.2 along c). The plasmon is given for light polarised along c, where the crystal conducts best. With the transitions between bands, the lowest plasmon lies at 8.40 eV, where that polarisation's ε₁ rises through zero and ε₂, with the free electrons' part, is 1.6.", "Up to 8 eV, the mean ε₂ of the transitions between bands has a local peak of 5.4 at 4.9 eV. For light polarised along c, the ε₂ of the transitions between bands is already over 1 at 0.3 eV, the lowest energy that is looked at, so no onset is given. A clear window, in which it stays under 1 just above the plasmon, is looked for only where the plasmon lies under 5 eV.", "At 633 nm, by axis, ε is −13 + 14i across c and −20 + 5.2i along c. Depending on the polarisation, it reflects 70% across c and 90% along c, a contrast of 20 points.", "Between 0.5 and 5 eV, a small sphere of it in water absorbs with its most prominent peak at 3.68 eV, where its cross-section for each volume is 90 μm² per μm³ and ε is −3.6 + 3.1i for the polarisation that absorbs most. The sphere's plasmon needs ε₁ near −3.5 and a small ε₂.", "From 4.78 eV to 4.88 eV, ε₁ is negative for one polarisation and positive for another. But to count as hyperbolic it has to be larger in size than ε₂ in both, and no such range is 0.05 eV wide. Within that stretch it comes nearest at 4.84 eV, where ε is 0.06 + 5.2i across c and −2.1 + 5.7i along c."]}, "run_times": {"this_property": ["r²SCAN single point with independent-particle optics (17 atoms, 256 k-points, 227 bands, k·p interpolation between the k-points): 7.7 min on 4 vCPUs (Intel Xeon)."]}}